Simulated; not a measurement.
{"material": "amorphous MgSiO₃ on Si", "family": "amorphous insulators on silicon, germanium and other cubic channels", "design": {"channel": "Si", "host": "Mg", "guest": "Si", "share": 0.5, "nitrogen": 0}, "what": "band alignment of amorphous MgSiO₃ and Si(001), as the mean of 10 stacks", "method": "A stack is periodic, with two abrupt interfaces on Si(001), and has no native oxide, interlayer, hydrogen or fixed charge. The insulator has just enough extra anions to take the electrons of the faces' cut bonds. The insulator was melted and quenched between the faces by the learned potential PET-MAD, with every mass set to 25 u, under restraints that keep the channel whole, its back bonds free of anions, the anions apart and the film unpolarised. Then r²SCAN relaxed it for up to about eight steps at one k-point, with the channel's inner planes held, and lined up the two sides by the potentials at their atoms. The insulator's edges are medians over 6 cells of the glass alone, which PET-MAD quenched and r²SCAN relaxed. They are from PBE0 with 1/ε∞ of exact exchange, in one snapshot of PET-MAD's zero-point and 300 K vibrations. The channel's edges are HSE06's at r²SCAN's lattice, with the valence edge raised as spin–orbit coupling raises r²SCAN's. The code is our DFT code, but for the channel's lattice and spin–orbit shift and the glass's ε∞, which are VASP's. The optical permittivity is from r²SCAN in VASP.", "check_against_measurements": {"summary": "This method failed its check, against internal photoemission from one group on 12 channels and photoemission from seven groups on silicon. Between channels, a change in the insulator's conduction edge over the channel's valence edge was 0.68 eV off (root mean square), where 0.5 was allowed and predicting no change gives 0.70. A change of insulator was 0.69 eV off for electrons, against 0.64, and 0.87 for holes, against 0.92. Without silica, both were about twice as far off as predicting no change. Against internal photoemission, the conduction edges of insulators other than silica lay 0.5 eV too low on silicon, on average, and 0.5 eV too high on germanium. Barriers for holes were 0.7 eV too high on average, and Al₂O₃'s and HfO₂'s on silicon 0.9 to 2.3 eV too high. Nine of the alloy channels weren't compared, SiGe among them. The channel's gap, which the barrier for electrons subtracts, is unchecked, as are the density, the permittivity and the bonds.", "properties": {}}, "caveats": ["The potential feels no long-range field, and it sets where the ions near the interface end up, and so the interface's dipole. Melting eight pairs again in r²SCAN moved their mean barriers by up to 0.7 eV, and the standard errors leave that out.", "A stack has a gap if r²SCAN gives it over 0.3 eV at its one k-point. The others are averaged in, and the mean is unsound if they are the majority.", "By our own rule, a cell is partly crystallised if its cations' strongest Bragg peak is over half a perfect crystal's. Glassy ones have 0.15 to 0.4 of it, and some lie between.", "The hybrid's gaps of these glasses can miss those of real films by about 2 eV either way. Silica's is 9.9 eV against a measured 8.9 (Afanas'ev and Stesmans, 2000)."], "against_photoemission": "This very pair wasn't compared. In the check's Si₀.₆Hf₀.₄O₂ on Si, the insulator's conduction edge over the channel's valence edge is 0.28 eV above one group's measured value, and the barrier for holes is 1.22 eV above one group's measured value. In the check's MgO on Si, the insulator's conduction edge over the channel's valence edge is 0.80 eV below one group's measured value, and the barrier for holes is 0.31 eV above what follows from that group's gap of the insulator. In the check's SiO₂ on Si, the insulator's conduction edge over the channel's valence edge is 0.11 eV below the median of 3 series of measurements (whose values span 0.2 eV), and the barrier for holes is 1.13 eV above the median of 5 series of measurements (whose values span 0.5 eV). This design may miss by another amount.", "percent_of_stacks_with_a_gap": 90.0, "channel_gap_ev": 1.117, "values": {"electron_barrier_ev": 2.163, "hole_barrier_ev": 4.581, "insulator_gap_ev": 7.861, "density_g_cm3": 2.592, "optical_permittivity": 2.401}, "standard_errors_of_sampling": {"electron_barrier_ev": 0.193, "hole_barrier_ev": 0.199, "insulator_gap_ev": 0.071, "density_g_cm3": 0.024, "optical_permittivity": 0.014}, "standard_deviation_between_stacks_ev": 0.595, "with_the_glass_edges_from": {"r2scan": {"electron_barrier_ev": 1.149, "hole_barrier_ev": 2.321}, "hse06": {"electron_barrier_ev": 1.41, "hole_barrier_ev": 3.163}, "dielectric_dependent_pbe0_at_rest": {"electron_barrier_ev": 2.27, "hole_barrier_ev": 4.707}}, "partly_crystallised_but_counted_with_the_rest": {"stacks": "0 of 10", "cells_of_the_glass": "0 of 6"}, "definitions": "The barrier for holes is the channel's valence edge less the insulator's, and that for electrons is the insulator's conduction edge less the channel's. By our own rule, the glass's valence edge passes over one filled level for every 20 anions, which in oxides usually puts it 0.2 to 0.7 eV under the highest, and with nitrogen can put it further. Its conduction edge passes over up to as many empty levels that are spread over fewer than ten atoms.", "run_times": ["r²SCAN and HSE06 on the channel's crystal in our DFT code (8 atoms): 26 s on 16 vCPUs (Intel Xeon).", "melt, quench and vibrations of the glass with PET-MAD, 6 runs (120 atoms): 3,242 to 4,259 s each on 4 vCPUs (AMD EPYC).", "r²SCAN relaxation of the glass in our DFT code, 6 runs (120 atoms): 161 to 710 s each on 16 vCPUs (Intel Xeon).", "levels of the glass in our DFT code, once with HSE06 and twice with dielectric-dependent PBE0, 6 runs (120 atoms): 285 to 844 s each on 16 vCPUs (AMD EPYC, Intel Xeon).", "melt and quench of the insulator on the channel with PET-MAD, 10 runs (239 atoms): 535 to 1,607 s each on 16 vCPUs (AMD EPYC, Intel Xeon).", "r²SCAN relaxation of the stack in our DFT code, 10 runs (239 atoms): 102 to 289 s each on 16 vCPUs (AMD EPYC, Intel Xeon)."]}